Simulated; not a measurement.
{"material": "ScSi on α-Ga₂O₃(11-20)", "family": "contacts to zinc oxide and gallium oxide", "design": {"semiconductor": "alpha-Ga2O3", "face": "(11-20)", "contact": "ScSi"}, "name": "ScSi on α-Ga₂O₃(11-20)", "semiconductor": "alpha-Ga2O3", "semiconductor_face": "(11-20)", "contact": "ScSi", "contact_structure": "CrB type", "contact_space_group": "Cmcm", "spin": "none, so any magnetic order is left out", "terminating_element": null, "segregated_element": null, "method": "Periodic cells of alternating semiconductor and contact, each with two interfaces and its own orientation of the contact, which takes the strain. The learned potential PET-MAD chose each cell's endings and arrangement. Our DFT code then relaxed all but the semiconductor's middle in r²SCAN (PAW, 480 eV). A barrier joins r²SCAN's Fermi level to the bulk's HSE06 band edges through the electrostatic potential in that middle, with spin–orbit coupling in the valence edge. It and the interface energy are means of the cell's two interfaces. The interface energy is against the bulk semiconductor and the strained contact, whose strain energy is the learned potential's, at the chemical potentials given, which are in the middle of any range that is left free, and against the pure element for any added atoms. That with no reservoir has each cell at the potentials that favour it least, of those that the two crystals allow. A relaxation has settled once its forces are under 0.12 eV/Å and the next step promises under 0.03 eV, or once they are under 0.35 eV/Å and two steps have gained under 0.03 eV.", "check_against_measurements": {"summary": "This method failed its comparison with measurements on such contacts. Against published electron barriers of 28 contacts on ZnO and β-Ga₂O₃, it was 0.57 eV off (root mean square), and 0.28 eV too low on average. The difference between two contacts was 0.75 eV off, which is worse than the 0.25 eV of predicting none, as it makes barriers vary with the metal far more than measured ones do. Compounds and interface energies are unchecked. That comparison came before the search was made to favour stoichiometric faces, and a rerun of most of its cases was still worse than predicting none. The calculated gaps of ZnO and β-Ga₂O₃ are only 2.50 and 4.19 eV, against a measured 3.35 (as quoted in Allen's thesis, University of Canterbury, 2008) and 4.88 (as quoted by Mock et al., Physical Review B 96, 245205, 2017), so hole barriers are probably too low. So these values are this method's, and aren't known to be a real contact's.", "properties": {}}, "notes": ["every interface is clean and at 0 K; the search lets the outer 3 to 4 Å of each crystal mix, which for a reactive metal can take up most or all of the contact, as that may be only 11 Å thick", "the search is short and can miss the lowest arrangement, and the barriers have no image lowering or band bending", "the k-mesh is shifted to leave out the zone's centre, so states at a band's very edge aren't sampled; a negative barrier means that the Fermi level lies in the band, and its size is rough", "VASP supplied the band edges' small steps from the k-mesh to the true extrema, and the spin–orbit shift", "in choosing the cells, any more or less O than a stoichiometric face has was priced at whichever end of the semiconductor's range of chemical potentials favours it least"], "caution": "Some of these results are doubtful; see the notes after them.", "electron_barrier_eV": 0.17, "hole_barrier_eV": 4.46, "hse06_band_gap_eV": 4.62, "interface_energy_J_per_m2": -4.86, "interface_energy_with_no_reservoir_J_per_m2": -1.07, "values_are": "means over the cells", "cells_without_a_result": 0, "barrier_standard_error_eV": 0.65, "barrier_standard_error_is": "from the difference between a cell's two interfaces", "chemical_potentials_against_the_elements_eV": {"Ga": -2.59, "O": -1.72, "Sc": -0.89, "Si": -0.89}, "cells": [{"contact_face": "(110)", "contact_strains_percent": [4.1, -4.9], "area_angstrom2": 38.7, "formula": "Ga32O55Sc19Si12", "electron_barrier_eV": 0.17, "hole_barrier_eV": 4.46, "interface_energy_J_per_m2": -4.86, "rough_electron_barriers_at_the_semiconductors_upper_and_lower_faces_from_the_field_in_its_middle_eV": [0.81, -0.48], "depth_of_the_deepest_atom_whose_bonding_differs_from_the_bulks_angstrom": 4.3, "k_mesh": [6, 4, 1], "largest_force_eV_per_angstrom": 0.054, "relaxation_settled": true, "thickest_mixed_layer_angstrom": 4.0, "contact_atoms": 31, "contact_atoms_over_3.6_angstrom_from_the_semiconductors": 12, "structure_from_the_learned_potential": {"lattice_angstrom": [[5.325, 0.0, 0.0], [0.659, 7.264, 0.0], [-1.381, 2.675, 38.045]], "species": ["Si", "Si", "Si", "Si", "Sc", "Sc", "O", "Sc", "O", "O", "O", "Sc", "Sc", "O", "O", "O", "Ga", "Ga", "Ga", "Ga", "O", "O", "O", "O", "O", "O", "Ga", "Ga", "Ga", "Ga", "O", "O", "O", "O", "O", "O", "Ga", "Ga", "Ga", "Ga", "O", "O", "O", "O", "O", "O", "Ga", "Ga", "Ga", "Ga", "O", "O", "O", "O", "O", "O", "Ga", "Ga", "Ga", "Ga", "O", "O", "O", "O", "O", "O", "Ga", "Ga", "Ga", "Ga", "O", "O", "O", "O", "O", "O", "Ga", "Ga", "Ga", "Ga", "O", "O", "O", "O", "O", "O", "Ga", "Ga", "Ga", "Sc", "O", "Ga", "Sc", "O", "O", "O", "Sc", "Sc", "O", "O", "Sc", "Sc", "Si", "Si", "Si", "Si", "Sc", "Sc", "Sc", "Sc", "Si", "Si", "Si", "Si", "Sc", "Sc", "Sc", "Sc"], "cartesian_positions_angstrom": [[2.682, 3.393, -15.793], [2.326, -0.197, -15.586], [1.434, 5.264, -15.09], [1.072, 1.768, -15.093], [4.079, 5.048, -13.906], [3.826, 1.828, -13.642], [3.324, 3.579, -12.779], [0.949, -0.207, -12.703], [5.071, 6.138, -12.574], [2.486, 1.159, -12.243], [5.172, 1.37, -12.096], [1.449, 2.87, -12.022], [3.632, -0.092, -11.064], [2.449, 6.346, -10.905], [1.288, 3.284, -10.148], [5.261, 5.879, -9.719], [1.72, 6.18, -9.206], [2.037, 2.168, -8.953], [4.605, 4.667, -8.503], [4.316, 1.235, -8.65], [0.843, 0.679, -8.366], [2.884, 5.278, -8.067], [4.731, 2.945, -7.908], [5.692, 5.454, -7.172], [2.092, 2.822, -7.089], [3.546, 0.658, -6.979], [1.882, 4.669, -6.34], [1.62, 1.072, -6.267], [4.337, 6.249, -6.116], [3.978, 2.608, -6.169], [3.777, 4.389, -5.523], [2.411, 6.556, -5.58], [5.473, 1.796, -5.299], [2.818, 1.814, -4.745], [1.167, 4.336, -4.562], [5.112, 6.555, -4.459], [1.357, 2.582, -3.738], [4.298, 1.05, -3.738], [4.627, 4.682, -3.738], [1.687, 6.214, -3.738], [0.873, 0.713, -2.982], [4.781, 2.919, -2.982], [3.157, 5.448, -2.76], [5.819, 5.448, -2.225], [3.536, 0.713, -2.003], [2.119, 2.919, -2.003], [4.349, 6.214, -1.246], [1.965, 4.682, -1.246], [1.635, 1.05, -1.246], [4.019, 2.582, -1.246], [3.865, 4.345, -0.489], [2.449, 6.551, -0.489], [5.49, 1.816, -0.267], [2.827, 1.816, 0.267], [1.203, 4.345, 0.489], [5.111, 6.551, 0.489], [1.357, 2.582, 1.246], [4.298, 1.05, 1.246], [4.627, 4.682, 1.246], [1.687, 6.214, 1.246], [0.873, 0.713, 2.003], [4.781, 2.919, 2.003], [3.157, 5.448, 2.225], [0.494, 5.448, 2.76], [3.536, 0.713, 2.982], [2.119, 2.919, 2.982], [4.349, 6.214, 3.738], [1.965, 4.682, 3.738], [1.635, 1.05, 3.738], [4.019, 2.582, 3.738], [3.864, 4.342, 4.517], [2.449, 6.556, 4.516], [5.49, 1.816, 4.76], [2.835, 1.825, 5.306], [1.211, 4.324, 5.486], [5.095, 6.571, 5.476], [1.672, 6.22, 6.204], [4.634, 4.683, 6.215], [1.357, 2.57, 6.239], [4.286, 1.052, 6.268], [0.888, 0.724, 7.034], [4.808, 2.924, 7.072], [3.132, 5.41, 7.247], [5.812, 5.489, 7.632], [3.539, 0.726, 8.074], [2.151, 2.887, 8.138], [1.896, 4.768, 8.691], [1.634, 1.043, 8.76], [4.038, 2.631, 8.8], [4.33, 6.086, 8.894], [4.57, 4.211, 9.75], [-0.396, 1.195, 10.695], [0.76, 4.488, 11.077], [4.594, 6.823, 10.843], [1.887, 2.998, 11.949], [2.052, 5.834, 12.042], [2.256, 0.496, 11.702], [3.192, 4.35, 12.896], [0.353, 0.91, 12.527], [5.156, 4.469, 12.867], [0.807, 6.372, 13.69], [0.622, 2.642, 13.669], [3.566, 6.312, 14.942], [3.246, 2.504, 14.953], [1.999, 4.502, 15.487], [1.588, 0.87, 15.573], [4.403, 0.722, 16.625], [4.722, 4.367, 16.587], [2.007, 2.673, 17.62], [2.337, 6.299, 17.619], [4.768, 2.539, 18.659], [5.097, 6.164, 18.655], [3.132, 0.81, 19.269], [3.451, 4.426, 19.253], [0.574, 0.69, 20.288], [0.884, 4.271, 20.268], [3.52, 2.606, 21.366], [3.838, 6.231, 21.303]]}, "structure_relaxed_in_r2scan": {"lattice_angstrom": [[5.325, 0.0, 0.0], [0.659, 7.264, 0.0], [-1.479, 2.657, 38.111]], "species": ["Si", "Si", "Si", "Si", "Sc", "Sc", "O", "Sc", "O", "O", "O", "Sc", "Sc", "O", "O", "O", "Ga", "Ga", "Ga", "Ga", "O", "O", "O", "O", "O", "O", "Ga", "Ga", "Ga", "Ga", "O", "O", "O", "O", "O", "O", "Ga", "Ga", "Ga", "Ga", "O", "O", "O", "O", "O", "O", "Ga", "Ga", "Ga", "Ga", "O", "O", "O", "O", "O", "O", "Ga", "Ga", "Ga", "Ga", "O", "O", "O", "O", "O", "O", "Ga", "Ga", "Ga", "Ga", "O", "O", "O", "O", "O", "O", "Ga", "Ga", "Ga", "Ga", "O", "O", "O", "O", "O", "O", "Ga", "Ga", "Ga", "Sc", "O", "Ga", "Sc", "O", "O", "O", "Sc", "Sc", "O", "O", "Sc", "Sc", "Si", "Si", "Si", "Si", "Sc", "Sc", "Sc", "Sc", "Si", "Si", "Si", "Si", "Sc", "Sc", "Sc", "Sc"], "cartesian_positions_angstrom": [[2.724, 3.464, -15.754], [2.386, -0.117, -15.547], [1.464, 5.346, -15.042], [1.07, 1.818, -15.024], [4.104, 5.084, -13.84], [3.812, 1.901, -13.617], [3.259, 3.628, -12.724], [0.961, -0.194, -12.68], [5.128, 6.08, -12.462], [2.486, 1.186, -12.206], [5.159, 1.374, -12.057], [1.442, 2.88, -11.983], [3.699, -0.036, -11.067], [2.486, 6.418, -10.825], [1.196, 3.367, -10.077], [5.294, 5.949, -9.636], [1.764, 6.235, -9.155], [1.978, 2.241, -8.912], [4.66, 4.655, -8.522], [4.317, 1.242, -8.671], [0.899, 0.692, -8.2], [2.94, 5.318, -7.999], [4.707, 2.948, -7.882], [5.692, 5.427, -7.121], [2.088, 2.861, -7.021], [3.533, 0.679, -6.95], [1.892, 4.676, -6.321], [1.585, 1.051, -6.313], [4.324, 6.252, -6.131], [3.959, 2.599, -6.162], [3.781, 4.382, -5.477], [2.412, 6.556, -5.54], [5.476, 1.801, -5.27], [2.82, 1.814, -4.708], [1.174, 4.343, -4.52], [5.105, 6.554, -4.45], [1.357, 2.582, -3.738], [4.298, 1.05, -3.738], [4.627, 4.682, -3.738], [1.687, 6.214, -3.738], [0.873, 0.713, -2.982], [4.781, 2.919, -2.982], [3.157, 5.448, -2.76], [5.819, 5.448, -2.225], [3.536, 0.713, -2.003], [2.119, 2.919, -2.003], [4.349, 6.214, -1.246], [1.965, 4.682, -1.246], [1.635, 1.05, -1.246], [4.019, 2.582, -1.246], [3.865, 4.345, -0.489], [2.449, 6.551, -0.489], [5.49, 1.816, -0.267], [2.827, 1.816, 0.267], [1.203, 4.345, 0.489], [5.111, 6.551, 0.489], [1.357, 2.582, 1.246], [4.298, 1.05, 1.246], [4.627, 4.682, 1.246], [1.687, 6.214, 1.246], [0.873, 0.713, 2.003], [4.781, 2.919, 2.003], [3.157, 5.448, 2.225], [0.494, 5.448, 2.76], [3.536, 0.713, 2.982], [2.119, 2.919, 2.982], [4.349, 6.214, 3.738], [1.965, 4.682, 3.738], [1.635, 1.05, 3.738], [4.019, 2.582, 3.738], [3.88, 4.346, 4.495], [2.454, 6.547, 4.487], [5.5, 1.813, 4.718], [2.855, 1.826, 5.254], [1.233, 4.311, 5.462], [5.122, 6.563, 5.434], [1.702, 6.207, 6.214], [4.654, 4.683, 6.229], [1.397, 2.563, 6.266], [4.341, 1.054, 6.22], [0.974, 0.717, 6.978], [4.839, 2.928, 7.024], [3.141, 5.398, 7.236], [5.831, 5.503, 7.61], [3.725, 0.732, 7.962], [2.151, 2.847, 8.097], [1.864, 4.692, 8.685], [1.633, 0.944, 8.78], [4.032, 2.565, 8.777], [4.298, 6.131, 8.884], [4.602, 4.169, 9.63], [-0.548, 1.147, 10.725], [0.609, 4.62, 11.098], [4.588, 6.654, 10.852], [1.726, 3.12, 11.961], [1.932, 5.911, 12.047], [2.057, 0.494, 11.465], [3.044, 4.426, 12.936], [0.155, 0.976, 12.563], [5.01, 4.524, 12.879], [0.659, 6.461, 13.663], [0.507, 2.692, 13.631], [3.422, 6.368, 14.969], [3.121, 2.578, 14.97], [1.856, 4.567, 15.545], [1.44, 0.937, 15.613], [4.281, 0.801, 16.69], [4.594, 4.435, 16.635], [1.927, 2.718, 17.683], [2.27, 6.378, 17.691], [4.696, 2.605, 18.712], [5.012, 6.227, 18.717], [3.027, 0.873, 19.355], [3.341, 4.478, 19.339], [0.454, 0.746, 20.375], [0.776, 4.342, 20.346], [3.444, 2.661, 21.46], [3.765, 6.281, 21.386]]}}], "notes_on_the_results": {"notes": ["in cell 1 one or more of the contact's atoms have at least four O neighbours, as in their oxide, which the mixed layer's thickness can miss; the barrier is that of this reacted interface", "in cell 1 the two interfaces together hold much more O than the semiconductor's formula gives, as the search could add and remove atoms; a real contact with less O to draw on could have another barrier", "at electron barriers under 0.27 eV the Fermi level is inside r²SCAN's own conduction band, whose electrons may hold the barrier up", "in its cell the two crystals have mixed, so the interface isn't abrupt: the barrier there is that of the mixed layer found, and not of the contact's own crystal and face, and the interface energy includes the heat of that reaction, as far as this thin cell and short search let it go", "the search could add or remove atoms at the chemical potentials given, as if from a reservoir, and the interface energy includes what that gained; had the two crystals been their only source, with pure elements left over, the same cells would give −1.07 J/m², or less if those elements reacted in turn"]}, "run_times": ["structure search with the learned potential PET-MAD (118 atoms): 798 s on 16 vCPUs (AMD EPYC).", "r²SCAN relaxation in our DFT code (118 atoms): 245 s on 16 vCPUs (AMD EPYC).", "r²SCAN single point in our DFT code (118 atoms): 428 s on 16 vCPUs (AMD EPYC)."]}